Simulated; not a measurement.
{"formula": "CaNi3(P2O7)2", "space_group": "P2_1/c", "property": "electric field gradients and quadrupole couplings", "method": {"name": "r²SCAN+U (U = 2.4 eV on Ni)", "program": "our DFT code", "known_error": "In our tests on 74 crystals, none a known magnet or with a U, 83 quadrupole couplings lay typically 10% from the measured ones, but small ones can be far off, and in four salts with nearly degenerate d orbitals Fe's Mössbauer splittings were mostly 1.6 to 3 times too large."}, "notes": ["The gradients are for atoms at rest. Vzz is the tensor's principal value of largest size. A coupling is the size of eQVzz/h, for the isotope's tabulated quadrupole moment Q (Stone, IAEA, INDC(NDS)-0833, 2021). A site's number counts its element's sites in the structure's order.", "The gradients are those of the magnetic state, whose order, uneven filling of the orbitals or slight distortion can give a site a gradient or an asymmetry that the structure's symmetry forbids. Where it makes a site's atoms differ, the largest is given. An NQR line leaves out the hyperfine field of that order, which would split it.", "The remaining notes are on the crystal's structure and ground state.", "In our tests on oxides of divalent Mn or Ni, the gap in r²SCAN with a U was mostly too narrow, by up to 1.8 eV.", "r²SCAN+U can choose the wrong magnetic order, or give one to a crystal that really has none."], "caution": "Some of these results are doubtful; see the notes after them.", "structure": {"cell": {"a": 7.323, "b": 7.58, "c": 9.396, "beta": 111.93}, "sites": [["Ca", "2a", 0, 0, 0], ["Ni", "2b", 0.5, 0, 0], ["Ni", "4e", 0.3154, 0.1272, 0.4751], ["P", "4e", 0.0968, 0.0663, 0.7029], ["P", "4e", 0.3802, 0.7049, 0.1915], ["O", "4e", 0.1093, 0.5262, 0.8054], ["O", "4e", 0.1212, 0.1934, 0.5873], ["O", "4e", 0.173, 0.623, 0.1749], ["O", "4e", 0.2269, 0.1196, 0.8693], ["O", "4e", 0.3307, 0.6212, 0.6065], ["O", "4e", 0.4713, 0.5765, 0.1125], ["O", "4e", 0.4903, 0.7133, 0.3643]], "relaxed_in": "r²SCAN+U (U = 2.4 eV on Ni)", "starting_structure": "a calculated one from the Materials Project"}, "values": {"sites": {"Ca": {"Vzz_1e21_V_per_m2": -2.35, "asymmetry": 0.66, "isotope": "43Ca", "quadrupole_coupling_size_MHz": 2.32, "highest_NQR_line_MHz": 0.474}, "Ni1": {"Vzz_1e21_V_per_m2": 3.7, "asymmetry": 0.35, "isotope": "61Ni", "quadrupole_coupling_size_MHz": 14.5, "highest_NQR_line_MHz": 7.41}, "Ni2": {"Vzz_1e21_V_per_m2": -1.86, "asymmetry": 0.96, "isotope": "61Ni", "quadrupole_coupling_size_MHz": 7.3, "highest_NQR_line_MHz": 4.17}, "P1": {"Vzz_1e21_V_per_m2": 5.97, "asymmetry": 0.59}, "P2": {"Vzz_1e21_V_per_m2": 5.96, "asymmetry": 0.21}, "O1": {"Vzz_1e21_V_per_m2": 8.41, "asymmetry": 0.45, "Vzz_axis": "towards a neighbouring P", "isotope": "17O", "quadrupole_coupling_size_MHz": 5.2, "highest_NQR_line_MHz": 1.5}, "O2": {"Vzz_1e21_V_per_m2": 8.5, "asymmetry": 0.79, "Vzz_axis": "towards a neighbouring P", "isotope": "17O", "quadrupole_coupling_size_MHz": 5.26, "highest_NQR_line_MHz": 1.44}, "O3": {"Vzz_1e21_V_per_m2": 13.3, "asymmetry": 0.43, "Vzz_axis": "at 20° to its shortest bond (to P)", "isotope": "17O", "quadrupole_coupling_size_MHz": 8.24, "highest_NQR_line_MHz": 2.39}, "O4": {"Vzz_1e21_V_per_m2": 8.39, "asymmetry": 0.44, "Vzz_axis": "towards a neighbouring P", "isotope": "17O", "quadrupole_coupling_size_MHz": 5.19, "highest_NQR_line_MHz": 1.5}, "O5": {"Vzz_1e21_V_per_m2": 8.8, "asymmetry": 0.71, "Vzz_axis": "towards a neighbouring P", "isotope": "17O", "quadrupole_coupling_size_MHz": 5.45, "highest_NQR_line_MHz": 1.51}, "O6": {"Vzz_1e21_V_per_m2": -8.9, "asymmetry": 0.9, "Vzz_axis": "at 84° to its shortest bond (to P)", "isotope": "17O", "quadrupole_coupling_size_MHz": 5.51, "highest_NQR_line_MHz": 1.48}, "O7": {"Vzz_1e21_V_per_m2": 9.8, "asymmetry": 0.77, "Vzz_axis": "towards a neighbouring P", "isotope": "17O", "quadrupole_coupling_size_MHz": 6.07, "highest_NQR_line_MHz": 1.67}}}, "ground_state": {"method": "r²SCAN+U", "program": "our DFT code", "energy_above_hull_meV_per_atom": 0, "magnetic_order": "antiferromagnetic"}, "notes_on_the_results": {"notes": ["By Löwdin's projections, O3's p orbital along the axis of Vzz holds 1.49 electrons, and the two across it 1.81 each on average; O6's p orbital along the axis of Vzz holds 1.84 electrons, and the two across it 1.67 each on average; O7's p orbital along the axis of Vzz holds 1.58 electrons, and the two across it 1.80 each on average. These counts move charge from anions to cations, so they compare only between sites with like neighbours, and to about 0.03 electron. In our tests such counts followed large changes of a gradient, but not always those of about 10%.", "The gradient at Ni1 and Ni2 is less sure than the known error says. In our repeats of gradients over 0.3 × 10²¹ V/m² that passed our other checks, our DFT code's and VASP's sizes differed by over a quarter at 17 of 48 sites of Ni and 12 of 44 of Ir, against 4% of all others.", "Where the asymmetry is near 1, Vzz's sign and axis say little."]}, "run_times": {"this_property": ["Our DFT code, r²SCAN+U single point with electric field gradients (44 atoms, 90 k-points, spin-polarised): 1.9 min on 16 vCPUs (AMD EPYC).", "Our DFT code, r²SCAN+U single point (44 atoms, 90 k-points, spin-polarised): 2.3 min on 16 vCPUs (AMD EPYC).", "Together these used 66 vCPU-minutes."]}}